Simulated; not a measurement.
{"formula": "BaZn2Si2O7", "space_group": "Cmcm", "property": "point defect", "of": {"defect": "Ce on Ba's site"}, "method": {"name": "r²SCAN supercell at one k-point, searched from several starting structures in PBEsol, corrected for its size, and set against HSE06's band edges", "program": "VASP 6.6.1, with our DFT code for the band edges and the permittivity, and pydefect 0.10.1 for the correction", "known_error": "Levels of a 4f shell weren't checked against measurement, but in r²SCAN Eu's lay 1.1 and 2.9 eV nearer the valence band, in two crystals, than an empirical model of spectra puts them; formation energies were 0.5 eV off for Schottky and Frenkel pairs, nearly all in halides, and a like calculation of neutral oxygen vacancies was 0.8 eV off."}, "notes": ["Charges from +2 to 0 were calculated, in a supercell of 72 atoms whose images lie 10.1 Å apart. There, at one mean-value k-point, away from Γ, VASP relaxed nine defect structures with PBEsol, and then, with r²SCAN, the best at each charge that the defect held. A relaxation stops, often at its first step in the second functional, once it is predicted to gain under 4 meV more in the first or 8 meV in the second, and that gain is counted. One that runs out of steps may have up to 50 meV left. The size correction (after Kumagai and Oba) uses a static permittivity of 8.1 to 10.4 by axis.", "Each charge's spin was chosen in PBEsol, at a k-point that splits degenerate levels, so a higher one may be the true one. Places off the site weren't searched at a charge of +2, and so small an ion may lie lower at one. Only the nearest neighbours are listed, so longer bonds may be left out.", "The remaining notes are on the crystal's structure and ground state.", "The gap in r²SCAN is typically 20 to 30% too narrow, by our tests."], "caution": "Some of these results are doubtful; see the notes after them.", "structure": {"cell": {"a": 12.96, "b": 7.838, "c": 6.625}, "sites": [["Ba", "4c", 0, 0.2335, 0.25], ["Zn", "8e", 0.2747, 0, 0], ["Si", "8g", 0.1187, 0.7962, 0.25], ["O", "4c", 0, 0.881, 0.25], ["O", "8g", 0.1929, 0.9663, 0.25], ["O", "16h", 0.1317, 0.3104, 0.5445]], "relaxed_in": "r²SCAN", "starting_structure": "a calculated one from the Materials Project"}, "values": {"stable_charges": null, "transition_levels": null, "formation_energy_with_fermi_level_at_valence_band_top_eV": null, "formation_energy_with_fermi_level_in_mid_gap_eV": null}, "ground_state": {"method": "r²SCAN", "program": "our DFT code", "energy_above_hull_meV_per_atom": 0, "magnetic_order": "none"}, "notes_on_the_results": {"notes": ["The band edges are HSE06's, by our DFT code, 5.3 eV apart. Aligned by the mean electrostatic potential, HSE06's valence-band top lies 0.90 eV below r²SCAN's, and its conduction-band bottom 0.37 eV above r²SCAN's, whose gap is 4.00 eV with the supercell's settings. Unless it is said below, a deep level stays put while those edges move, so its depth changes by that edge's shift.", "The defect's levels aren't settled, since at a charge of 0 a run didn't finish or didn't settle.", "The study goes on without counting those runs of the defect, so none of the numbers below is settled. As the Fermi level rises through the gap, the defect's charge goes from +2 to +1, then 0. (+2/+1) lies 0.88 eV above the valence-band top and 4.39 eV below the conduction-band bottom. (+1/0) lies 4.85 eV above the valence-band top and 0.42 eV below the conduction-band bottom.", "At a charge of +2, it has 5 O at 2.33 to 2.52 Å, where Ba had 5 O at 2.66 to 2.76 Å. At a charge of +1, with one unpaired electron and 97% of the atoms' spin on one Ce, it has 5 O at 2.44 to 2.55 Å, where Ba had 5 O at 2.66 to 2.76 Å. At a charge of 0, with two unpaired electrons and 87% of the atoms' spin on one Ce, it has 5 O at 2.51 to 2.60 Å, where Ba had 5 O at 2.66 to 2.76 Å.", "Formation energy, not settled: −0.04 eV with the Fermi level in mid-gap (−3.55 eV at the valence-band top and 2.18 eV at the conduction-band bottom), under the conditions of growth that favour the defect most, with chemical potentials, counted from the elements at 0 K, of −4.79 eV for Ce and −3.88 eV for Ba, in equilibrium with elemental Zn, solid Zn₂SiO₄ from the Materials Project, solid BaZnSi₃O₈ (structure by analogy) and solid Ba₂Ce₂Si₄O₁₃ (structure by analogy). Where the energy is below zero, the defect would form until it had moved the Fermi level.", "At a charge of +2 the defect can capture an electron from the conduction-band bottom, which frees 4.39 eV. Its luminescence isn't settled, since its levels aren't, so these numbers are only for information. The atoms then move, by 1.8 amu^½ Å in mass-weighted distance, and give 0.78 eV to phonons, so the emission peaks at 3.61 eV. Of that relaxation, 0.42 eV is the correction for the cell's size, mostly for the ions' polarisation beyond it. The motion and its forces are only those within the cell. By the forces that set off that motion, the phonons' mean energy is 73 meV, and so the Huang–Rhys factor is 11. That makes the band 0.56 eV wide at half its height in the cold, and 0.59 eV at 300 K. The two states' parabolas cross 4.2 eV up, which is the classical barrier to capture without light. Any error in HSE06's gap passes into these energies.", "At a charge of 0 at least one starting structure didn't settle, or rearranged the whole cell, and is left out. Where Ce has a partly filled d or f shell, its levels are less sure, since r²SCAN misplaces such a shell. Spin–orbit coupling is left out, though it is strong in the f shell of Ce. No run was made at a negative charge, since the search stops where PBEsol shows no level of the defect's own for more electrons, so such a state isn't ruled out.", "The remaining notes are on the crystal's structure and ground state.", "The crystal's relaxation began in space group Cmc2_1 with 24 atoms in the primitive cell, and ended within 0.03 Å of the higher symmetry of space group Cmcm."]}, "run_times": {"this_property": ["Our DFT code, r²SCAN single point (24 atoms, 36 k-points): 12 s on 4 vCPUs (AMD EPYC).", "Our DFT code, HSE06 single point with band energies (24 atoms, 3×3×3 k-mesh, bands at 1 k-point): 62 s on 16 vCPUs (AMD EPYC).", "Our DFT code, r²SCAN single point with band energies (24 atoms, 64 k-points, bands at 4 k-points): 19 s on 4 vCPUs (AMD EPYC).", "Our DFT code, r²SCAN DFPT Γ-point phonons, permittivity and Born charges with their ground state (24 atoms, 36 k-points, further k-points of its own for the field's response): 44 s on 16 vCPUs (AMD EPYC).", "pydefect, finite-size charge corrections, 7 runs: 2 to 3 s each on 4 vCPUs (AMD EPYC), summing to 18 s.", "Its runs, timed or not, include those on the perfect crystal, and any on an element, but not those behind its hull of competing phases."]}}